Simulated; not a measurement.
{"formula": "Li5AlO4", "space_group": "Pbca", "property": "elastic stiffness", "method": {"name": "r²SCAN, from the stresses under strains of about 1% with the atoms relaxed, at 0 K", "program": "dft", "known_error": "In our tests of r²SCAN on semiconductors and insulators without moments, the bulk modulus was typically 6% from the measured one (167 crystals), and the shear modulus 4%, mostly too high (57)."}, "notes": ["The constants are the independent ones, in Voigt's notation, with x along a and y in the plane of a and b.", "The first three moduli are a polycrystal's, as Hill's means of Reuss's and Voigt's bounds, and they give the sound speeds and the Debye temperature. The hydrostatic bulk modulus is a single crystal's, in the limit of zero pressure. The minimum conductivity is Cahill's estimate of what vibrations alone would carry in the same solid fully disordered, at high temperature, and isn't the crystal's.", "An elastically stable crystal can still have unstable vibrations.", "The remaining notes are on the crystal's structure and ground state.", "The gap in r²SCAN is typically 20 to 30% too narrow, by our tests."], "structure": {"cell": {"a": 8.909, "b": 9.066, "c": 9.032}, "sites": [["Li", "8c", 0.0992, 0.1445, 0.1269], ["Li", "8c", 0.1026, 0.6589, 0.8816], ["Li", "8c", 0.1315, 0.621, 0.1466], ["Li", "8c", 0.1384, 0.1018, 0.3856], ["Li", "8c", 0.1669, 0.6196, 0.6058], ["Al", "8c", 0.1162, 0.123, 0.8559], ["O", "8c", 0.0005, 0.2425, 0.9632], ["O", "8c", 0.0061, 0.5104, 0.7474], ["O", "8c", 0.2321, 0.243, 0.7519], ["O", "8c", 0.2387, 0.038, 0.9855]], "relaxed_in": "r²SCAN", "starting_structure": "a calculated one from the Materials Project"}, "values": {"bulk_modulus_GPa": 88.7, "shear_modulus_GPa": 59.4, "young_modulus_GPa": 146, "poisson_ratio": 0.23, "elastically_stable": true, "elastic_constants_GPa": {"C11": 159, "C12": 54.1, "C13": 59.0, "C22": 158, "C23": 52.9, "C33": 150, "C44": 64.2, "C55": 66.6, "C66": 69.3}, "density_g_per_cm3": 2.29, "hydrostatic_bulk_modulus_GPa": 88.7, "bulk_modulus_bounds_GPa": [88.7, 88.7], "shear_modulus_bounds_GPa": [58.8, 60.0], "universal_anisotropy_index": 0.11, "bulk_over_shear_modulus": 1.49, "young_moduli_along_x_y_z_GPa": [128, 131, 120], "linear_compressibilities_along_x_y_z_per_TPa": [3.54, 3.8, 3.94], "longitudinal_sound_speed_km_per_s": 8.57, "transverse_sound_speed_km_per_s": 5.1, "mean_sound_speed_km_per_s": 5.64, "debye_temperature_K": 804, "minimum_lattice_thermal_conductivity_W_per_m_K": 2.4}, "measured": ["Measured on Li5AlO4 (phase not stated): density 2.22 g/cm³."], "ground_state": {"method": "r²SCAN", "program": "dft", "energy_above_hull_meV_per_atom": 0, "magnetic_order": "none"}, "run_times": {"this_property": ["r²SCAN relaxation in a fixed cell for the elastic constants, 7 runs (80 atoms, 36 k-points): from 31 s to 1.7 min (both of those: 4 steps) on 16 vCPUs, summing to 6.7 min."]}}